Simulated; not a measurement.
{"formula": "Sr6CaMg", "space_group": "I4/mmm", "property": "magnetic ground state among collinear orders", "method": {"name": "r²SCAN", "program": "dft", "known_error": "On metals with no moment on V to Ni or in an f shell in our tests, it told rightly whether a magnet has a net moment or is an antiferromagnet in 4 of 7, gave moments to 7 of 18 that have no magnetic order, and made weak magnets' moments several times too large. Its competing phases and elements may have used any of our builds. Put on one zero, their energies agreed within 0.13 meV per atom in nine of ten, but about one magnetic run in fifty ended in another state."}, "notes": ["The moments are spins alone, and a site's is that within a sphere whose radius is about 0.4 of its atom's shortest bond.", "A label such as Sr1 counts that element's sites, in the structure's order."], "caution": "Some of these results are doubtful; see the notes after them.", "structure": {"cell": {"a": 6.121, "c": 21.336}, "sites": [["Sr", "4e", 0, 0, 0.2472], ["Sr", "8g", 0, 0.5, 0.1069], ["Ca", "2a", 0, 0, 0], ["Mg", "2b", 0, 0, 0.5]], "relaxed_in": "r²SCAN", "starting_structure": "a calculated one from the Alexandria database"}, "values": {"magnetic_order": "ferromagnetic", "kind_of_order_is_decided_in_this_method": false, "net_moment_μB_per_formula_unit": 1.72, "magnetisation_T": 0.05, "site_moments_μB": {"Sr1": 0.07, "Sr2": 0.06, "Ca": 0.11, "Mg": 0.13}, "spin_polarisation_at_fermi_level_percent": -12, "list_of_orders": [{"order": "parallel spins", "energy_meV_per_magnetic_atom": 0}, {"order": "no moments", "energy_meV_per_magnetic_atom": 6.4}]}, "ground_state": {"method": "r²SCAN", "program": "dft", "energy_above_hull_meV_per_atom": 52}, "notes_on_the_results": {"notes": ["By their coarse meshes of k-points, the list's energies can be several meV off.", "The polarisation is averaged over about 0.1 eV, and is negative since it favours the minority spin.", "The magnetic order is undecided, since a rougher run with opposed spins, which are slight within the atomic spheres, ended near or below parallel spins and wasn't followed up. The values are for the lowest of the other states. DFT often gives a metal weak moments that the real one lacks, so this one's may not be real.", "No state is clearly lower than this one, of those found from four collinear starts. The list's distances and energies, per magnetic atom, are from rougher runs with fewer k-points, on the structure to which parallel spins first relaxed. With the two compared states relaxed and with the full k-points, the best other state lies 8.9 meV per magnetic atom higher. Most of the moment lies outside the spheres of the atoms that count as magnetic, so these energies aren't couplings between those atoms' spins. One rougher run, whose opposed spins are slight within the atomic spheres, ended 1.0 meV per magnetic atom above parallel spins, and isn't counted among the other states. So parallel spins may lead by less or not at all. The atoms that count as magnetic here are 1/3 of the Sr, all of the Ca and all of the Mg."]}}